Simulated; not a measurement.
{"formula": "Ca3Pd2P3", "space_group": "Cmcm", "property": "electric field gradients and quadrupole couplings", "method": {"name": "r²SCAN", "program": "dft", "known_error": "In our tests on 74 crystals, 83 quadrupole couplings of various elements lay typically 10% from the measured ones, and within 25% four times in five, though small ones can be far off."}, "notes": ["The gradients are for atoms at rest. Vzz is the tensor's principal value of largest size. A coupling is the size of eQVzz/h, for the isotope's tabulated quadrupole moment Q (Stone, IAEA, INDC(NDS)-0833, 2021). A site's number counts its element's sites in the structure's order."], "caution": "Some of these results are doubtful; see the notes after them.", "structure": {"cell": {"a": 4.141, "b": 10.537, "c": 14.777}, "sites": [["Ca", "4c", 0, 0.0715, 0.25], ["Ca", "8f", 0, 0.3569, 0.0972], ["Pd", "8f", 0, 0.3558, 0.6155], ["P", "4c", 0, 0.7835, 0.25], ["P", "8f", 0, 0.0756, 0.0518]], "relaxed_in": "r²SCAN", "starting_structure": "a calculated one from the Alexandria database"}, "values": {"sites": {"Ca1": {"Vzz_1e21_V_per_m2": -1.72, "asymmetry": 0.11, "Vzz_axis": "along c (towards a neighbouring P)", "isotope": "43Ca", "quadrupole_coupling_size_MHz": 1.7, "highest_NQR_line_MHz": 0.364}, "Ca2": {"Vzz_1e21_V_per_m2": -1.18, "asymmetry": 0.3, "Vzz_axis": "at 22° to its shortest bond (to Pd)", "isotope": "43Ca", "quadrupole_coupling_size_MHz": 1.17, "highest_NQR_line_MHz": 0.248}, "Pd": {"Vzz_1e21_V_per_m2": null}, "P1": {"Vzz_1e21_V_per_m2": -1.51, "asymmetry": 0.54}, "P2": {"Vzz_1e21_V_per_m2": 6.03, "asymmetry": 0.66}}}, "ground_state": {"method": "r²SCAN", "program": "dft", "energy_above_hull_meV_per_atom": 17, "magnetic_order": "none"}, "notes_on_the_results": {"notes": ["In 10²¹ V/m², Vzz comes out as +15.8 (asymmetry 0.36) at Pd. That isn't given as a value, since it's what is left of large parts that cancel, on which our codes have disagreed.", "At P1 and P2, a coarser mesh of k-points may change the gradient by up to a quarter, or by 0.04 × 10²¹ V/m² where it is small."]}, "run_times": {"this_property": ["r²SCAN single point with electric field gradients, 2 runs (16 atoms): 10 s (288 k-points) and 18 s (648 k-points) on 16 vCPUs (AMD EPYC)."]}}